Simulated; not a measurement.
{"step": "Al(C2H5)3* → Al(C2H5)2* + C2H5*", "covered_by": "CH3*, 10 in the cell, or 7.1 a nm²", "face": "Al₃Ti(110)", "about": "Part of a network of reactions for the thermal atomic layer deposition of Al3Ti on itself. The slab was cut from the crystal at rev-vdW-DF2's lattice (a = 3.833, c = 8.610 Å), and is 8.1 Å thick, with its lowest 57% of atoms held and Al outermost. In rev-vdW-DF2 it had the lowest surface energy of 23 endings of 9 low-index faces that aren't polar, each in its smallest cell, at chemical potentials midway between those of the film's equilibria with its two neighbouring solids. In rev-vdW-DF2's tests of this slab with Cl, CO and an adatom, a finer k-mesh than the energies' moved an energy of adsorption by up to 0.03 eV (1.9%), a wider cell (where the site was the same) by 0.007 eV (0.5%), and more held layers by 0.07 eV (4.5%), where the percentages are of those energies' mean size.", "method": "Plane-wave PAW DFT in our DFT code. rev-vdW-DF2 made the structures and vibrations, from starts that learned potentials proposed, and r²SCAN+rVV10, optB88-vdW and RPBE are single points on those structures. optB88-vdW is close kin to rev-vdW-DF2, so their agreement shows little. RPBE has no dispersion, so it binds large fragments too weakly, to the slab and to each other. A star marks what is adsorbed. Energies are electronic, with no zero-point energy unless they say so. PET-MAD ran with D3 dispersion. The slab is Al66Ti18, with its lowest 48 atoms held, in a cell of 1.40 nm² by 27.5 Å, with a dipole correction. Its k-mesh is 2×2 shifted for structures and 3×3 shifted for energies, which are extrapolated from a Gaussian smearing of 0.2 eV. Each energy had a search for lower electronic states. rev-vdW-DF2's also tested for a magnet, and the other methods have spin only where it found one. In a bond or a structure the slab's atoms are marked (s) and the layer's (l), and z is from the slab's highest atom under the layer alone. Atoms count as bonded within 1.22 times the sum of their covalent radii plus 0.1 Å, and hollows of different stacking aren't told apart. Wavenumbers are with the slab held still, so by the reduced mass the stretch of a bond to one of its atoms is too low, by up to about half where that atom is much the lighter. The layer is held still too, so the stretch of a heavy atom's bond to one of its light atoms can be several times too low. The layer's copies are spectators, and whatever the equation names is added to them. Every structure has that same count, which stay whole on the slab but are arranged anew, and its energy is taken against the layer alone, as its own search arranged it, which needn't be the lowest way. What is added can squeeze the spectators into the rest of a small cell, which can cost more than on a wide face at this coverage. Only a metal atom that is added, bare or in a complex, may bond to spectators, and not if one of its ligands is their like. Any other bond to one counts as another species, and so as another step. Whether such a layer would form, or last at a process's temperature, isn't tested here. Each reactant and product is at its lowest found, in a cell of its own with the whole layer. But Al(C2H5)3* was sought by landing the free molecule, so a lower form may lie behind a barrier. A path may pass through such a form, and the values still count from the given one.", "the_layer_alone_in_rev-vdW-DF2": {"copies_by_their_bonds": {"C to 1 Al": 10}}, "search": "The learned potential PET-MAD began 18 scans and 40 guesses with the bonds half made, tried tops in 112 further arrangements of the spectators, and refined the lowest.", "known_errors": ["Against 15 barriers of small molecules on Ru, Rh, Ir and NiAl, derived from measurements (three are those of functionals that match molecular beams, one of them RPBE), the mean absolute error was 0.41 eV (46% of the mean size) in rev-vdW-DF2, 0.50 (55%) in r²SCAN+rVV10, 0.35 (39%) in optB88-vdW and 0.16 (18%) in RPBE. On average rev-vdW-DF2 put the 7 from the gas 0.56 eV (77%) too low, the 5 splittings on the surface 0.29 eV (31%) too low and the 3 recombinations 0.28 eV (22%) too high. In rev-vdW-DF2, 29 differences between them of over 0.2 eV (0.87 on average) were 58% off, and 86% had the right sign. So rev-vdW-DF2 missed our pass mark (0.2 eV and 25%, with differences under 50% off and 85% right in sign). RPBE met it. Trends between faces are barely tested. No measured case had a halogen, a precursor or a large ligand, or was on Mo or a silicide.", "In all 26 whole reactions that were checked against tabulated enthalpies (of metal halides, carbonyls and RuO₄), all four methods put the way from the gaseous precursor to the film too far uphill, by a mean 1.6 to 1.9 eV a molecule (47% to 57% of the mean size). Their spread doesn't show this error, and how it's shared among the steps is unknown.", "That check is of clean faces. Among spectators only two values were checked, water's binding among O on Ru and CO's barrier to burning among O on Rh (with 0.44 of a layer, against the measured 0.5), and the mean absolute error was 0.18 eV (20% of the mean size) in rev-vdW-DF2, 0.33 (37%) in r²SCAN+rVV10, 0.18 (21%) in optB88-vdW and 0.27 (30%) in RPBE. These are too few for a pass.", "A lower arrangement may exist. A fragment that is no step's reactant has seldom had such a start.", "Of 161 random states and tops on covered faces, a search twice as long from another seed found one lower by over 0.1 eV for 29 (18%), by 1.12 eV at most, and only a higher one for 25. It found one for 1 of the 2 that had none.", "In 14 random cases with no spin in the narrower cells, VASP's r²SCAN+rVV10 gave the saddles' heights over their two ends within 0.008 eV of this program's on average (1.0% of their mean size), and 0.04 eV at worst."], "outcome": "Its barrier is unknown, which doesn't show that the step is slow. At the top that was found, a spectator had reacted or been pushed off, or an atom of the slab had left its site. That may mean that the layer leaves it no room or reacts with it, or only that the search failed.", "notes": ["On the clean face's lowest proposed path DFT found no saddle, as it only falls towards the products, so there is no top to compare."], "doubts": ["Some of these results are doubtful; see the notes after them."], "notes_on_the_results": {"doubts": ["On PET-MAD 7 of 56 starts of Al(C2H5)3* broke up, so it may split where it reaches the slab, as most of those starts put it in a ready hole in the layer. Its state is only the lowest that stayed whole."]}, "run_times": ["a search for a fragment's layers with the learned potential PET-MAD (172 atoms): 10,396 s on 16 vCPUs (AMD EPYC).", "anneals by molecular dynamics, and relaxations with a learned potential, and not DFT (124 atoms): 43 s on one shared H100.", "relaxations with a learned potential, and not DFT (124 atoms): 2 s on one shared H100.", "rev-vdW-DF2 relaxation of a slab in our DFT code, 4 runs (124 atoms): 133 to 323 s each on 16 vCPUs (AMD EPYC).", "rev-vdW-DF2 single point on a slab in our DFT code, with a search for lower electronic states, 4 runs (124 to 146 atoms): 44 to 499 s each on 16 vCPUs (AMD EPYC, Intel Xeon).", "a search for a fragment's poses with the learned potential PET-MAD (106 atoms): 2,169 s on 16 vCPUs (AMD EPYC).", "a search for a step's saddles with the learned potential PET-MAD, 2 runs (106 to 146 atoms): 1,529 to 2,423 s each on 16 vCPUs (AMD EPYC).", "a search for a fragment's poses among spectators with the learned potential PET-MAD (146 atoms): 2,065 s on 16 vCPUs (Intel Xeon).", "rev-vdW-DF2 search for a saddle and its ends in our DFT code, with the learned potential PET-MAD choosing the steps (146 atoms): 6,483 s on 16 vCPUs (Intel Xeon).", "r²SCAN+rVV10 single point on a slab in our DFT code, with a search for lower electronic states, 2 runs (124 to 146 atoms): 123 to 253 s each on 16 vCPUs (AMD EPYC, Intel Xeon).", "optB88-vdW single point on a slab in our DFT code, with a search for lower electronic states, 2 runs (124 to 146 atoms): 56 to 75 s each on 16 vCPUs (AMD EPYC, Intel Xeon).", "RPBE single point on a slab in our DFT code, with a search for lower electronic states, 2 runs (124 to 146 atoms): 42 to 113 s each on 16 vCPUs (AMD EPYC, Intel Xeon).", "rev-vdW-DF2 force constants of an adsorbate by finite differences in our DFT code, 4 runs (146 atoms): 488 to 2,034 s each on 16 vCPUs (AMD EPYC, Intel Xeon)."]}